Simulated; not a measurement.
{"material": "amorphous SiO₂/largely crystalline HfO₂ with an oxide layer of Ge, at 3.6×10¹⁴ cations/cm²", "family": "thinner and thicker dipole layers between amorphous silica and largely crystalline hafnia", "design": {"dopant": "Ge", "codopant": null, "share": 50, "cations": 4}, "added_cations_1e14_per_cm2": {"Ge": 3.63}, "method": "Learned potentials made this structure. NEP89 quenched the two films, and PET-MAD relaxed them, and then, with every mass set to 25 u, melted the middle of the stack at 5000 K, held it at 3200 K for 4.5 ps, cooled it to 1400 K in 9 ps and then to 100 K, and relaxed it. r²SCAN at 500 eV (PAW, Γ point, dipole correction) then relaxed it for up to 12 steps, towards 0.12 eV/Å. Atoms tagged 0 stayed where the potentials put them, and those tagged 2 moved as one body. The undoped stacks' and crystalline oxides' values were calculated beforehand in the DFT code, with the same PAW files. A threshold shift is the vacuum step of a blank, which is the same stack with a layer of HfO₂, less this stack's. The blank's layer has as many cations as this one. What HSE06 adds to the blank is taken from a blank with eight. No cell was tested for whether bonds still join the silica to the hafnia.", "check_against_measurements": "At this dose the method failed its check. With La, Al and Y, mean shifts from the blank were 0.165 V off, where predicting no shift gives 0.166, though the three came out in the measured order. From the stack with no layer, which wasn't the check's zero, they were 0.05 V off. The measured values were interpolated or scaled from other doses, and the other elements and quantities are unchecked at this one. No measured shift was compared for Ge.", "limits": "There is no silicon channel, gate metal or fixed charge, and the layer was put at the interface by hand. The potentials have no explicit long-range electrostatics. PET-MAD's energies favour large dipoles more than r²SCAN's do, so it probably exaggerates differences between layers. The slab's free faces can set its gap. The melt's height is fixed by an assumed volume for each oxide, which the added thickness mostly repeats.", "note": "This is one small glass. Its step scatters from glass to glass by 0.6 to 1.2 V, depending on the layer, so only the mean of many is a prediction. A state's shares are as the DFT code divides it among the atoms, and another division would give other shares.", "zero_of_the_shifts": "The blank only adds HfO₂ to HfO₂, which should shift nothing, yet its vacuum step lies 0.21 ± 0.05 V from that of the stack with no layer, for an unknown cause. So the zero of these shifts is unsure by about that much, and those from the blank were mostly more negative than the measured ones.", "threshold_shift_of_all_cells_V": {"mean": 0.013, "standard_error": 0.075, "cells": 125, "mean_from_the_stack_with_no_layer": 0.232}, "r2SCAN": {"vacuum_step_hafnia_less_silica_eV": -1.376, "slab_gap_eV": 4.367, "highest_filled_state_shares": {"O": 0.96, "Si": 0.03, "Hf": 0.02, "Ge": 0.0}, "lowest_empty_state_shares": {"O": 0.44, "Si": 0.0, "Hf": 0.55, "Ge": 0.01}, "threshold_shift_V": -0.995, "largest_force_left_eV_per_angstrom": 0.097, "dopants": {"Ge": {"effective_coordination_number": 3.91, "oxygen_bond_angstrom": 1.749, "share_of_its_oxygens_on_Si": 0.2, "share_of_its_oxygens_on_Hf": 0.8}}, "Si_O_Si_bridges": 43, "oxygens_on_one_Si": 10, "O_O_bonds": 0}, "structure_from_the_learned_potentials": {"cell_angstrom": [10.5, 10.5, 28.0], "elements": "O O Si O Si Si Si O O O O Si O O O O O O O Si O Si O Si O Si Si O O Si O Si O O O O O Si O O Si O Si Si O O Si O O O O Si Si O O O Si O Si O O O O O O O O Si O Si Si O O O O O Hf O O Hf Hf Hf O O Hf O O O O O Hf O O Hf Hf Hf Hf O O O O O Hf O Hf O O O Hf O O O O O O O Hf Hf Hf Hf Hf O Hf Hf O O O O O O Hf O O Hf O O O Hf O O Hf O O O O Ge Ge Ge Ge O O O O O O O", "tags": "101011100100100101101010100100100100001110111010000001001110011101100010112121111111211222211212121111211221211222221111112121111111211112211111111111111111", "positions_angstrom": [[3.515, 1.245, 9.887], [4.858, 1.587, 7.522], [5.034, 6.961, 9.383], [4.294, 5.002, 6.6], [10.018, 1.539, 10.608], [2.553, 1.328, 11.22], [1.386, 7.546, 15.544], [9.667, 4.363, 6.005], [8.791, 8.791, 8.148], [1.042, 1.198, 10.671], [9.619, 6.216, 7.668], [8.195, 3.984, 6.626], [4.316, 6.227, 10.616], [8.882, 0.385, 5.053], [7.023, 5.058, 6.269], [9.863, 3.11, 10.266], [2.601, 3.229, 5.789], [2.662, 0.285, 12.397], [6.389, 1.545, 12.616], [2.325, 1.642, 5.89], [10.057, 6.388, 12.254], [7.65, 1.052, 5.899], [4.218, 7.142, 13.184], [9.894, 7.629, 8.404], [5.866, 8.149, 15.15], [5.708, 5.776, 6.857], [1.197, 8.036, 6.129], [9.03, 1.175, 11.936], [0.794, 8.129, 7.726], [0.125, 5.529, 6.574], [5.841, 8.217, 9.995], [8.999, 10.402, 8.154], [2.305, 1.253, 7.493], [2.231, 5.72, 12.13], [0.942, 1.291, 5.147], [7.701, 0.554, 7.451], [5.988, 5.991, 8.445], [3.509, 1.893, 8.399], [7.104, 10.347, 10.754], [7.932, 7.75, 11.436], [3.847, 5.968, 12.13], [0.524, 9.231, 5.276], [6.732, 8.824, 11.197], [5.024, 8.391, 13.829], [0.372, 4.815, 13.952], [8.339, 3.732, 8.222], [0.911, 6.051, 13.041], [3.242, 3.494, 8.409], [4.696, 9.592, 6.965], [5.389, 7.23, 6.196], [7.774, 2.646, 5.846], [4.857, 0.524, 6.264], [4.173, 8.086, 6.873], [7.363, 2.629, 10.426], [3.883, 7.493, 8.367], [3.593, 0.827, 5.281], [8.424, 3.752, 9.838], [8.69, 2.815, 13.893], [9.042, 6.635, 11.045], [1.544, 5.079, 7.234], [6.196, 0.616, 5.366], [4.067, 1.9, 14.101], [4.713, 4.64, 12.593], [10.015, 7.328, 9.957], [0.556, 6.672, 5.508], [9.312, 0.559, 9.562], [1.418, 7.282, 13.957], [10.387, 0.167, 5.633], [2.803, 8.039, 6.012], [2.924, 4.26, 7.004], [7.384, 1.319, 11.407], [10.269, 0.291, 7.244], [5.142, 2.709, 19.495], [8.588, 0.955, 20.117], [6.137, 4.493, 21.123], [6.987, 0.26, 18.251], [1.862, 6.24, 22.1], [5.066, 6.196, 19.713], [4.155, 9.749, 14.143], [1.814, 6.536, 18.402], [3.601, 4.707, 16.401], [9.387, 0.878, 14.165], [8.986, 9.616, 17.348], [3.527, 0.837, 18.361], [9.548, 0.991, 21.877], [7.53, 2.747, 18.383], [2.996, 4.751, 18.346], [6.136, 0.993, 21.13], [8.334, 2.741, 22.224], [3.192, 7.991, 22.061], [7.025, 6.245, 20.505], [2.781, 2.86, 11.776], [7.563, 5.993, 18.472], [1.863, 9.737, 22.103], [4.166, 8.017, 20.227], [7.026, 2.742, 20.505], [1.917, 2.273, 17.883], [8.332, 6.235, 22.22], [8.436, 4.496, 16.294], [6.006, 8.182, 17.929], [9.102, 1.653, 16.142], [2.067, 0.938, 16.336], [9.549, 4.491, 21.865], [7.626, 10.445, 14.676], [5.695, 0.717, 14.308], [3.188, 0.989, 22.051], [0.111, 2.733, 21.161], [10.377, 5.833, 18.357], [7.026, 9.743, 20.508], [8.511, 4.422, 20.166], [2.597, 6.251, 20.262], [8.331, 9.737, 22.23], [0.11, 6.238, 21.164], [0.11, 9.737, 21.173], [6.135, 7.993, 21.132], [0.823, 4.486, 22.937], [4.077, 4.474, 20.198], [4.112, 0.938, 20.31], [6.983, 9.394, 16.574], [9.048, 4.328, 18.185], [5.657, 1.81, 17.505], [10.351, 2.842, 18.295], [9.548, 7.991, 21.873], [9.401, 7.677, 17.85], [3.19, 4.493, 22.049], [3.256, 8.008, 18.371], [0.91, 1.974, 14.105], [2.905, 4.18, 14.428], [5.388, 0.225, 16.28], [1.458, 3.727, 16.448], [2.174, 0.164, 14.424], [2.639, 9.769, 20.234], [0.822, 0.991, 22.947], [9.197, 1.012, 18.142], [0.756, 8.317, 18.485], [2.32, 6.401, 16.341], [0.727, 0.577, 18.45], [1.861, 2.738, 22.098], [0.821, 7.985, 22.945], [5.098, 9.747, 19.839], [2.186, 9.747, 17.898], [5.388, 5.513, 16.538], [8.543, 8.046, 20.004], [2.633, 2.712, 20.143], [0.321, 10.055, 14.095], [6.488, 6.679, 17.168], [1.207, 3.543, 14.744], [8.072, 3.044, 15.47], [3.772, 3.285, 13.124], [5.973, 8.997, 12.618], [6.417, 2.456, 15.646], [8.346, 5.25, 10.488], [7.9, 7.446, 16.405], [4.002, 2.868, 16.944], [10.436, 7.393, 16.145], [2.1, 8.975, 15.885]]}, "structure_after_r2SCAN": {"cell_angstrom": [10.5, 10.5, 28.0], "elements": "O O Si O Si Si Si O O O O Si O O O O O O O Si O Si O Si O Si Si O O Si O Si O O O O O Si O O Si O Si Si O O Si O O O O Si Si O O O Si O Si O O O O O O O O Si O Si Si O O O O O Hf O O Hf Hf Hf O O Hf O O O O O Hf O O Hf Hf Hf Hf O O O O O Hf O Hf O O O Hf O O O O O O O Hf Hf Hf Hf Hf O Hf Hf O O O O O O Hf O O Hf O O O Hf O O Hf O O O O Ge Ge Ge Ge O O O O O O O", "tags": "101011100100100101101010100100100100001110111010000001001110011101100010112121111111211222211212121111211221211222221111112121111111211112211111111111111111", "positions_angstrom": [[3.529, 1.233, 9.879], [4.858, 1.587, 7.522], [5.047, 6.965, 9.384], [4.294, 5.002, 6.6], [10.068, 1.491, 10.61], [2.597, 1.27, 11.237], [1.512, 7.447, 15.56], [9.667, 4.363, 6.005], [8.791, 8.791, 8.148], [1.078, 1.118, 10.72], [9.619, 6.216, 7.668], [8.195, 3.984, 6.626], [4.358, 6.233, 10.63], [8.882, 0.385, 5.053], [7.023, 5.058, 6.269], [9.923, 3.054, 10.228], [2.601, 3.229, 5.789], [2.758, 0.215, 12.4], [6.465, 1.489, 12.637], [2.325, 1.642, 5.89], [10.145, 6.336, 12.251], [7.65, 1.052, 5.899], [4.313, 7.042, 13.229], [9.894, 7.629, 8.404], [5.974, 8.084, 15.163], [5.708, 5.776, 6.857], [1.197, 8.036, 6.129], [9.095, 1.128, 11.939], [0.794, 8.129, 7.726], [0.125, 5.529, 6.574], [5.896, 8.199, 9.986], [8.999, 10.402, 8.154], [2.305, 1.253, 7.493], [2.306, 5.651, 12.14], [0.942, 1.291, 5.147], [7.701, 0.554, 7.451], [5.988, 5.991, 8.445], [3.509, 1.893, 8.399], [7.172, 10.293, 10.782], [7.988, 7.689, 11.445], [3.918, 5.902, 12.138], [0.524, 9.231, 5.276], [6.794, 8.767, 11.202], [5.114, 8.309, 13.849], [0.473, 4.74, 13.969], [8.339, 3.732, 8.222], [0.988, 5.982, 13.052], [3.242, 3.494, 8.409], [4.696, 9.592, 6.965], [5.389, 7.23, 6.196], [7.774, 2.646, 5.846], [4.857, 0.524, 6.264], [4.173, 8.086, 6.873], [7.431, 2.583, 10.44], [3.883, 7.493, 8.367], [3.593, 0.827, 5.281], [8.481, 3.711, 9.835], [8.782, 2.739, 13.897], [9.115, 6.591, 11.053], [1.544, 5.079, 7.234], [6.196, 0.616, 5.366], [4.195, 1.835, 14.103], [4.788, 4.556, 12.538], [10.05, 7.314, 9.952], [0.556, 6.672, 5.508], [9.342, 0.525, 9.565], [1.515, 7.202, 13.971], [10.387, 0.167, 5.633], [2.803, 8.039, 6.012], [2.924, 4.26, 7.004], [7.452, 1.271, 11.424], [10.269, 0.291, 7.244], [5.307, 2.606, 19.526], [8.76, 0.843, 20.135], [6.309, 4.387, 21.141], [7.126, 0.173, 18.264], [2.035, 6.133, 22.118], [5.24, 6.09, 19.732], [4.245, 9.667, 14.168], [1.975, 6.443, 18.438], [3.747, 4.623, 16.418], [9.486, 0.797, 14.172], [9.12, 9.524, 17.383], [3.701, 0.735, 18.38], [9.72, 0.884, 21.896], [7.701, 2.647, 18.419], [3.163, 4.672, 18.36], [6.308, 0.886, 21.148], [8.506, 2.634, 22.243], [3.364, 7.885, 22.08], [7.197, 6.139, 20.523], [2.804, 2.792, 11.821], [7.714, 5.876, 18.492], [2.035, 9.63, 22.122], [4.339, 7.914, 20.242], [7.198, 2.636, 20.524], [2.075, 2.177, 17.89], [8.504, 6.129, 22.238], [8.581, 4.401, 16.319], [6.169, 8.077, 17.965], [9.214, 1.568, 16.158], [2.232, 0.848, 16.347], [9.722, 4.385, 21.883], [7.74, 10.362, 14.692], [5.796, 0.626, 14.325], [3.36, 0.883, 22.069], [0.283, 2.627, 21.18], [10.534, 5.746, 18.376], [7.198, 9.637, 20.526], [8.687, 4.323, 20.185], [2.774, 6.151, 20.285], [8.503, 9.631, 22.249], [0.282, 6.132, 21.182], [0.282, 9.63, 21.191], [6.307, 7.886, 21.15], [0.995, 4.38, 22.956], [4.246, 4.373, 20.22], [4.284, 0.831, 20.335], [7.114, 9.301, 16.591], [9.215, 4.232, 18.2], [5.787, 1.714, 17.524], [10.506, 2.743, 18.306], [9.72, 7.885, 21.892], [9.559, 7.59, 17.86], [3.362, 4.386, 22.068], [3.417, 7.914, 18.387], [1.021, 1.911, 14.139], [3.028, 4.112, 14.44], [5.525, 0.133, 16.299], [1.6, 3.637, 16.471], [2.272, 0.081, 14.431], [2.808, 9.663, 20.255], [0.994, 0.885, 22.965], [9.35, 0.926, 18.156], [0.92, 8.225, 18.483], [2.442, 6.307, 16.36], [0.884, 0.48, 18.449], [2.034, 2.632, 22.116], [0.993, 7.879, 22.963], [5.269, 9.643, 19.87], [2.345, 9.652, 17.899], [5.536, 5.42, 16.556], [8.712, 7.937, 20.026], [2.797, 2.616, 20.162], [0.418, 9.981, 14.115], [6.647, 6.572, 17.198], [1.332, 3.484, 14.763], [8.196, 2.964, 15.482], [3.862, 3.21, 13.12], [6.037, 8.921, 12.624], [6.543, 2.373, 15.677], [8.43, 5.203, 10.497], [8.039, 7.349, 16.42], [4.14, 2.787, 16.971], [10.558, 7.313, 16.158], [2.225, 8.877, 15.894]]}, "run_times": ["melt and quench of 2 cells with the learned potential PET-MAD, 64 runs (156 atoms): 2,518 to 5,607 s each on 4 vCPUs (AMD EPYC, Intel Xeon).", "r²SCAN relaxation, 128 runs (156 atoms): 89 to 1,239 s each on 16 vCPUs (AMD EPYC, Intel Xeon).", "HSE06 single point, 3 runs (156 atoms): 444 to 1,556 s each on 16 vCPUs (AMD EPYC, Intel Xeon)."]}